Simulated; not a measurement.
{"subject": "Diffusion of one W adatom on Si(100)-(2×1), with one Cl on each dimer atom", "series": ["Adatoms on Si(100)-(2×1), with one Cl on each dimer atom, in which the adatom changes"], "substrate": "The cell has Cl₈H₁₆Si₅₆ and one adatom, in 10.87 × 10.87 Å at 90°, and is 26.4 Å high. The slab was cut from the bulk crystal, with 7 atomic layers and an H-capped back. The lowest 2 layers and their H are held. Its lattice constants are r²SCAN+rVV10's. The clean slab was relaxed in each semilocal method, also from one random shake, which found nothing lower by over 0.02 eV.", "method": {"r²SCAN+rVV10": "Plane-wave PAW in the DFT code, with a cutoff of 510 eV (the middle of a smooth one), 2 × 2 k-points shifted off Γ, Gaussian smearing of 0.01 eV extrapolated to zero, and a dipole correction. Spin is collinear, with a free moment. Each site and saddle is converged to 0.03 eV/Å on DFT's own forces, and each saddle's DFT curvature along its path is negative or nearly zero, unless a doubt says otherwise. Forces had an SCF tolerance of 1e-6 eV an atom, which is looser than the default. Each energy had the default, and the program's search for lower electronic states.", "rev-vdW-DF2": "Converged in the same way in the same cell, with a cutoff of 510 eV. Its points began at r²SCAN+rVV10's, and it had no search of its own for other sites or paths.", "PBEsol": "Converged in the same way in the same cell, with a cutoff of 510 eV. r²SCAN+rVV10's points didn't give its barriers, so it had a search of its own, from those paths.", "HSE06+D3(BJ)": "Single points on r²SCAN+rVV10's structures, at 510 eV, with the search for lower electronic states. D3 has its published weights, under which its coefficients can jump along a path, so the barriers are HSE06's without it. Only each route's highest saddle was repeated.", "search": "The learned potential PET-MAD-S v1.6.0 and then PET-OMat-S v1.0.0, corrected to this case's 517 r²SCAN+rVV10 points, proposed the structures. From 14 unlike places it found 27 sites and traced 207 paths between sites. Exchange with the surface's atoms isn't covered. Every energy here is DFT's, but which sites a saddle joins, and the stability of each point in other directions, rest on that corrected potential. Two uncorrected potentials also relaxed starts on and between the surface's caps. DFT tried 2 proposals of theirs, which gave no site under the lowest until then. Its last rounds also let routes stop at minima beneath the surface that lie above the lowest site, and those then count among its sites.", "left_out": "The energies have no zero-point or thermal part, and no spin–orbit coupling. The cell is neutral, and the surface has no defects but those named."}, "known_errors": ["Against 87 measured barriers on flat faces, mostly of metals, r²SCAN+rVV10's median error is 26% (0.08 eV), more often too high than too low, which misses our mark of 20%. Between cases that share an adatom or a substrate and differ by over 0.1 eV, it has the right order in 169 of 186 pairs, with a mean error of 47% of the mean difference. The measurements have errors too, and those of different laboratories sometimes differ severalfold. Only 9 of them aren't on metals (Ge(001), Si(001), TiO2(110), graphene), and there the median error is 31% (0.09 eV), or 26% in PBEsol.", "Against 26 measured adsorption energies of metal atoms, nearly all on metals, r²SCAN+rVV10's median error is 26% (0.53 eV; always guessing the measured median gives 15%), and it binds too strongly in 21. That misses our mark of 10%.", "A harder search from other starts, begun on another potential, was made for 19 random cases of this sort (4 slower ones, on the less symmetric faces above all, had not ended, and may do worse). It changed 1 of 18 barriers by over 0.03 eV (+0.12 eV), and 3 more had a value in only one of the searches. Rearranged structures are only met by chance, and it met one over 0.1 eV below the usual search's lowest in 4 of those cases. In one its lowest site was 0.1 eV (3%) lower.", "Thicker or wider slabs of this sort weren't tried with an adatom."], "meanings": "An adsorption energy is from the clean slab and the free atom, and is negative where the atom binds. A barrier for hopping is the highest saddle on the lowest route that was found from the adatom's lowest site to a copy of it, less that site's energy. A structure counts as rearranged, and not as a site, if an atom of the slab has left its place, or if the adatom lies over 2 Å below where it would touch the slab from above (by covalent radii). The capping Cl isn't counted in that height, so a site may lie between the caps or under them. At a site no such Cl has come off the slab.", "doubts": ["Some of these results are doubtful; see the notes after them."], "energies_eV": {"barrier for hopping, in the easiest direction": {"r²SCAN+rVV10": 1.344, "HSE06": 1.343}, "barrier for hopping, in any other direction": {"r²SCAN+rVV10": 1.474, "rev-vdW-DF2": 1.195, "HSE06": 1.517}, "adsorption energy": {"r²SCAN+rVV10": -3.805, "rev-vdW-DF2": -4.303, "PBEsol": -5.03, "HSE06+D3(BJ)": -3.707}, "adsorption energy in the rearranged structure": {"r²SCAN+rVV10": -5.112}}, "not_found": ["rev-vdW-DF2 lacks a value where it didn't converge on such a point near the leading method's.", "PBEsol has no barrier for hopping in the easiest direction, as its search ended with no route whose site and highest saddle it had both matched to converged ones."], "agreement_between_methods": ["The barrier for hopping spans 0.001 eV among these 2 methods, or 0% of their mean size.", "The adsorption energy spans 1.323 eV among these 4 methods, or 31% of their mean size.", "They agree on the sign of each energy that more than one of them gives."], "routes_in_r²SCAN+rVV10": {"barrier for hopping, in the easiest direction": "The route runs across the dimer rows. On the corrected potential the route has 6 moves, of 0.1, 0.2, 3.8, 3.9, 0.2 and 0.1 Å, and advances by (-5.5, 5.5) Å. A move of under 0.3 Å is the surface's own rearrangement, such as a dimer's flip.", "barrier for hopping, in any other direction": "The route runs along the dimer rows. On the corrected potential the route has 1 move, of 3.8 Å, and advances by (-2.8, -2.7) Å."}, "sites_and_saddles_in_r²SCAN+rVV10": {"lowest site": {"nearest_neighbours_A": "1 Si at 2.35, 1 Si at 2.38, 1 Si at 2.39, 1 Si at 2.41, 2 Si at 2.54, 1 Si at 2.67", "height_over_the_clean_slab's_outermost_atom_A": -1.97, "most_displaced_atom_of_the_slab": "Cl, by 0.88 Å", "adatom's_Hirshfeld_moment_muB": 0.0, "highest_filled_and_lowest_empty_level_at_the_sampled_k_points_from_the_vacuum_eV": {"r²SCAN+rVV10": [-5.76, -4.87], "HSE06+D3(BJ)": [-6.05, -4.66]}, "atoms_around_the_adatom_A": "W 0.00 0.00 0.00; Si -1.58 1.12 -1.33; Si 1.58 -1.19 -1.32; Si 0.66 2.27 0.37; Si -0.64 -2.30 0.30; Si -2.49 -0.45 0.19; Si 2.51 0.40 0.15; Si 0.03 -0.02 -2.67; Cl -0.57 -2.95 2.26; Cl 0.79 2.93 2.32; Cl 3.40 -0.40 1.84; Cl -3.44 0.32 1.87"}, "saddle of the hop in the easiest direction": {"energy_over_the_lowest_site_eV": 1.344, "nearest_neighbours_A": "1 Cl at 2.42, 1 Si at 2.43, 1 Si at 2.45, 1 Si at 2.53, 1 Si at 2.60, 1 Cl at 2.61", "height_over_the_clean_slab's_outermost_atom_A": -1.19, "most_displaced_atom_of_the_slab": "Si, by 1.05 Å, with its neighbours 1 Cl at 2.30, 1 Si at 2.33, 1 W at 2.45 Å", "adatom's_Bader_charge_e": 0.59, "adatom's_Hirshfeld_moment_muB": 1.24, "cell's_moment_muB": 2.0, "highest_filled_and_lowest_empty_level_at_the_sampled_k_points_from_the_vacuum_eV": {"r²SCAN+rVV10": [-5.03, -4.56], "HSE06+D3(BJ)": [-5.21, -4.41]}, "adatom's_rough_share_of_the_motion_along_the_path": 0.21, "atoms_around_the_adatom_A": "W 0.00 0.00 0.00; Cl -0.39 -1.72 1.65; Si 1.13 -0.76 -2.01; Si -1.54 -1.88 -0.33; Si -2.43 0.41 -0.57; Si 2.16 1.11 -0.94; Cl 2.33 0.44 1.10; Si 0.39 2.81 -0.79; Si -1.43 1.95 -2.02; Cl -0.06 3.13 1.22; Si -0.13 0.59 -3.45; Cl -3.46 1.27 1.01"}, "saddle of the hop in another direction": {"energy_over_the_lowest_site_eV": 1.474, "nearest_neighbours_A": "1 Si at 2.26, 1 Si at 2.30, 1 Si at 2.50, 1 Si at 2.51, 1 Si at 2.64, 1 Si at 2.66", "height_over_the_clean_slab's_outermost_atom_A": -2.09, "most_displaced_atom_of_the_slab": "Cl, by 1.38 Å, with its neighbours 1 Si at 2.01 Å", "adatom's_Hirshfeld_moment_muB": 0.0, "highest_filled_and_lowest_empty_level_at_the_sampled_k_points_from_the_vacuum_eV": {"r²SCAN+rVV10": [-5.2, -4.7], "HSE06+D3(BJ)": [-5.43, -4.55]}, "adatom's_rough_share_of_the_motion_along_the_path": 0.3, "atoms_around_the_adatom_A": "W 0.00 0.00 0.00; Si -0.05 -1.72 1.45; Si 1.62 -0.66 -1.49; Si 2.26 1.01 0.36; Si -2.46 0.41 0.27; Si -1.38 2.04 -0.97; Si 0.03 0.66 -2.58; Si 0.49 2.81 0.26; Si -1.17 -3.03 -0.82; Cl -3.19 0.93 2.12; Cl 3.19 0.80 2.19; Si -2.58 -1.98 -2.43; Cl 0.12 3.44 2.19; Si -1.32 -0.67 -3.89"}, "other site 1": {"energy_over_the_lowest_site_eV": 0.176, "nearest_neighbours_A": "1 Si at 2.42, 1 Si at 2.43, 2 Si at 2.45, 2 Si at 2.46, 1 Si at 2.67", "height_over_the_clean_slab's_outermost_atom_A": -1.9, "most_displaced_atom_of_the_slab": "Cl, by 0.72 Å", "adatom's_Bader_charge_e": 0.16, "adatom's_Hirshfeld_moment_muB": 0.0, "highest_filled_and_lowest_empty_level_at_the_sampled_k_points_from_the_vacuum_eV": {"r²SCAN+rVV10": [-5.61, -5.11]}, "atoms_around_the_adatom_A": "W 0.00 0.00 0.00; Si 1.42 -1.43 -1.35; Si -1.43 1.42 -1.35; Si 2.43 0.29 0.10; Si 0.29 2.44 0.10; Si -2.44 -0.29 0.10; Si -0.30 -2.44 0.10; Si 0.00 0.00 -2.67; Cl -3.39 0.22 1.87; Cl 0.22 -3.39 1.87; Cl -0.23 3.39 1.86; Cl 3.39 -0.22 1.86"}, "other site 2": {"energy_over_the_lowest_site_eV": 0.575, "nearest_neighbours_A": "1 Si at 2.48, 2 Si at 2.51, 2 Cl at 2.58, 1 Si at 2.75, 1 Si at 2.76", "height_over_the_clean_slab's_outermost_atom_A": -2.05, "most_displaced_atom_of_the_slab": "Cl, by 0.47 Å", "adatom's_Bader_charge_e": 0.54, "adatom's_Hirshfeld_moment_muB": 1.49, "cell's_moment_muB": 2.0, "highest_filled_and_lowest_empty_level_at_the_sampled_k_points_from_the_vacuum_eV": {"r²SCAN+rVV10": [-5.01, -4.47]}, "atoms_around_the_adatom_A": "W 0.00 0.00 0.00; Si 0.54 0.54 -2.36; Si 2.22 -0.60 -0.99; Si -0.61 2.22 -0.99; Cl 0.63 -1.68 1.85; Cl -1.68 0.64 1.85; Si 1.15 -2.50 -0.08; Si -2.51 1.16 -0.07; Si -0.67 -3.46 -1.17; Si -3.46 -0.66 -1.17; Si -2.08 -2.07 -2.44; Si -0.75 -0.74 -3.85; Si 4.07 0.17 0.22; Si 0.17 4.07 0.22; Cl 3.53 0.64 2.16; Cl 0.64 3.54 2.15"}, "rearranged structure": {"energy_over_the_lowest_site_eV": -1.307, "place": "beneath the surface", "nearest_neighbours_A": "2 Si at 2.35, 2 Si at 2.36, 1 Si at 2.71, 4 Si at 2.73", "height_over_the_clean_slab's_outermost_atom_A": -3.32, "most_displaced_atom_of_the_slab": "Si, by 0.55 Å", "adatom's_Bader_charge_e": -0.15, "adatom's_Hirshfeld_moment_muB": 0.0, "highest_filled_and_lowest_empty_level_at_the_sampled_k_points_from_the_vacuum_eV": {"r²SCAN+rVV10": [-5.38, -4.94]}, "atoms_around_the_adatom_A": "W 0.00 0.00 0.00; Si 1.38 1.38 -1.32; Si -1.38 -1.38 -1.32; Si 1.19 -1.19 1.65; Si -1.20 1.20 1.64; Si 0.00 0.00 -2.71; Si -2.71 0.06 0.29; Si -0.06 2.71 0.29; Si 0.06 -2.71 0.29; Si 2.71 -0.06 0.29; Cl 1.40 -1.39 3.66; Cl -1.41 1.41 3.66"}}, "in_the_other_searches": {"PBEsol": {"lowest site": {"nearest_neighbours_A": "1 Si at 2.32, 1 Si at 2.37, 2 Si at 2.43, 1 Si at 2.51, 1 Si at 2.53, 1 Si at 2.62", "size_of_the_adatom's_moment_muB": 0.0}}}, "clean_surface": {"band_edges_on_a_Γ_centred_2x2_mesh_from_the_vacuum_eV": {"r²SCAN+rVV10": [-6.15, -4.9], "HSE06+D3(BJ)": [-6.49, -4.8]}, "the_same_at_the_k_points_of_the_adatom's_runs,_which_can_miss_the_edges": {"r²SCAN+rVV10": [-6.22, -4.71], "HSE06+D3(BJ)": [-6.55, -4.6]}}, "free_atom": {"moment_muB": {"r²SCAN+rVV10": 6.0, "rev-vdW-DF2": 6.0, "PBEsol": 6.0, "HSE06+D3(BJ)": 6.0}, "note": "Each is that method's lowest state, while the real atom has 4 unpaired electrons (by ASE's table)."}, "notes_on_the_results": {"doubts": ["The search in r²SCAN+rVV10 ended with a site or path that DFT hadn't converged and that might change a barrier.", "The search in r²SCAN+rVV10 and PBEsol stopped at its limit of paths or time, with rival routes untraced, so a barrier may be too high, and the direction that is called the easiest is only the easiest that was found.", "r²SCAN+rVV10 converged on a lower saddle than the one given, which the search's last paths don't include, so it may have missed a lower route.", "The search met a structure in which the atom has gone beneath the surface, or displaced or reacted with its atoms, and which is 1.31 eV lower in r²SCAN+rVV10. So any barriers are those of a metastable adatom, and the barrier to that structure, which wasn't calculated, may be lower.", "In r²SCAN+rVV10 a path between sites that is lower than the hop leads down into a rearranged structure, on the corrected potential. It wasn't counted as a hop, so the atom may well sink or react before it hops, and no rates are given.", "At the lowest site the atom lies within the top layers, with six or more of their atoms around it, so it is no ordinary adatom.", "At the saddle of the hop in the easiest direction an atom far from the adatom has moved by 0.4 Å, so its energy probably depends on the cell's size.", "For the saddle of the hop in another direction, the program warned in HSE06+D3(BJ) that D3's coefficients switch near this geometry, which affects the adsorption energy.", "In r²SCAN+rVV10 and HSE06+D3(BJ) the spin differs between a site and its saddle. The barrier assumes that it changes freely, and a crossing of the two states elsewhere on the path could lie higher."]}, "run_times": ["r²SCAN+rVV10 relaxation of a clean slab (80 atoms): 61 s on 16 vCPUs (AMD EPYC).", "search for sites and paths on the learned potential PET-MAD-S v1.6.0 (81 atoms): 4,053 s on 8 vCPUs (AMD EPYC).", "r²SCAN+rVV10 single points that steer the search in the DFT code, 68 runs (81 atoms): 75 to 741 s each on 16 vCPUs (AMD EPYC, AMD EPYC 9755, Intel Xeon, Intel Xeon 6975P-C, Intel Xeon Platinum 8259CL, Intel Xeon Platinum 8488C).", "search for sites and paths on the learned potential PET-OMat-S v1.0.0, corrected to the DFT points so far, 20 runs (81 atoms): 659 to 19,082 s each on 16 vCPUs (AMD EPYC, Intel Xeon).", "r²SCAN+rVV10 points that settle a minimum, and its search for lower states, in the DFT code, 5 runs (81 atoms): 271 to 747 s each on 16 vCPUs (AMD EPYC, Intel Xeon, Intel Xeon 6975P-C).", "r²SCAN+rVV10 points that settle a saddle, and its search for lower states, in the DFT code, 25 runs (81 atoms): 167 to 1,656 s each on 16 vCPUs (AMD EPYC, AMD EPYC 9755, Intel Xeon, Intel Xeon 6975P-C).", "search for sites and paths on the learned potential PET-OMat-S v1.0.0, corrected to the DFT points so far, 3 runs (81 atoms): 1,003 to 2,957 s each on 8 vCPUs (AMD EPYC, Intel Xeon).", "search for sites between the caps, on the learned potential PET-MAD-S v1.6.0 (81 atoms): 125 s on 16 vCPUs (Intel Xeon).", "search for sites between the caps, on the learned potential PET-OMat-S v1.0.0 (81 atoms): 49 s on 16 vCPUs (Intel Xeon).", "r²SCAN+rVV10 single points that steer the search in the DFT code, 19 runs (81 atoms): 11 to 29 s each on one H100.", "r²SCAN+rVV10 points that settle a minimum, and its search for lower states, in the DFT code, 4 runs (81 atoms): 40 to 71 s each on one H100.", "r²SCAN+rVV10 points that settle a saddle, and its search for lower states, in the DFT code, 18 runs (81 atoms): 32 to 123 s each on one H100.", "r²SCAN+rVV10 single point of a clean slab, with the search for lower states, in the DFT code (80 atoms): 48 s on 16 vCPUs (AMD EPYC).", "r²SCAN+rVV10 states of a free atom in the DFT code (1 atoms): 32 s on 8 vCPUs (AMD EPYC).", "r²SCAN+rVV10 single point of a clean slab, for its band edges, in the DFT code (80 atoms): 9 s on one H200.", "rev-vdW-DF2 relaxation of a clean slab, 2 runs (80 atoms): 29 to 65 s each on 16 vCPUs (AMD EPYC).", "rev-vdW-DF2 single point of a clean slab, with the search for lower states, in the DFT code (80 atoms): 61 s on 16 vCPUs (AMD EPYC).", "rev-vdW-DF2 states of a free atom in the DFT code (1 atoms): 27 s on 8 vCPUs (AMD EPYC).", "rev-vdW-DF2 points that settle a minimum, and its search for lower states, in the DFT code (81 atoms): 307 s on 16 vCPUs (Intel Xeon).", "rev-vdW-DF2 points that settle a saddle, and its search for lower states, in the DFT code (81 atoms): 611 s on 16 vCPUs (Intel Xeon).", "rev-vdW-DF2 points that settle a saddle, and its search for lower states, in the DFT code, 2 runs (81 atoms): 27 to 99 s each on one H100.", "rev-vdW-DF2 points that settle a minimum, and its search for lower states, in the DFT code (81 atoms): 57 s on one H100.", "PBEsol relaxation of a clean slab, 2 runs (80 atoms): 17 to 48 s each on 16 vCPUs (AMD EPYC).", "PBEsol single point of a clean slab, with the search for lower states, in the DFT code (80 atoms): 51 s on 16 vCPUs (AMD EPYC).", "PBEsol states of a free atom in the DFT code (1 atoms): 14 s on 8 vCPUs (AMD EPYC).", "PBEsol points that settle a minimum, and its search for lower states, in the DFT code (81 atoms): 276 s on 16 vCPUs (AMD EPYC).", "PBEsol points that settle a saddle, and its search for lower states, in the DFT code (81 atoms): 1,184 s on 16 vCPUs (Intel Xeon).", "PBEsol points that settle a saddle, and its search for lower states, in the DFT code, 2 runs (81 atoms): 51 to 66 s each on one H100.", "PBEsol points that settle a minimum, and its search for lower states, in the DFT code (81 atoms): 73 s on one H100.", "PBEsol single points that steer the search in the DFT code, 12 runs (81 atoms): 13 to 18 s each on one H100.", "HSE06+D3(BJ) single point of a clean slab, with the search for lower states, in the DFT code (80 atoms): 27 s on one H200.", "HSE06+D3(BJ) states of a free atom in the DFT code (1 atoms): 36 s on 8 vCPUs (AMD EPYC).", "HSE06+D3(BJ) single point of a clean slab, for its band edges, in the DFT code (80 atoms): 8 s on one H200.", "HSE06+D3(BJ) single points, with the search for lower states, in the DFT code (81 atoms): 64 s on one H100."]}